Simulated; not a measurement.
{"step": "hfac* + H2O* → Hhfac* + OH*", "abbreviations": {"Hhfac": "hexafluoroacetylacetone (enol), C5H2O2F6", "hfac": "hexafluoroacetylacetonate, C5HO2F6"}, "face": "Cu(111)", "about": "Part of a network of reactions for the thermal atomic layer deposition of Cu on itself. The slab was cut from the crystal at rev-vdW-DF2's lattice (a = 3.608 Å), and is 6.2 Å thick, with its lowest 50% of atoms held. In rev-vdW-DF2's tests of this slab with Cl, CO and an adatom, a finer k-mesh than the energies' moved an energy of adsorption by up to 0.02 eV (1.4%), a wider cell (where the site was the same) by 0.03 eV (2.2%), and more held layers by 0.04 eV (3.0%), where the percentages are of those energies' mean size.", "method": "Plane-wave PAW DFT in our DFT code. rev-vdW-DF2 made the structures and vibrations, from starts that learned potentials proposed, and r²SCAN+rVV10, optB88-vdW and RPBE are single points on those structures. optB88-vdW is close kin to rev-vdW-DF2, so their agreement shows little, and RPBE has no dispersion, so it binds large fragments too weakly. A star marks what is adsorbed. Each fragment is alone in its cell on a clean face, where a film that grows is crowded and rough. Energies are electronic, with no zero-point energy unless they say so. The slab is Cu100, with its lowest 50 atoms held, in a cell of 1.41 nm² by 25 Å, with a dipole correction. Its k-mesh is 2×2 shifted for structures and 3×3 shifted for energies, which are extrapolated from a Gaussian smearing of 0.2 eV. Each energy had a search for lower electronic states. rev-vdW-DF2's also tested for a magnet, and the other methods have spin only where it found one. Wavenumbers are with the slab held still, so by the reduced mass the stretch of a bond to one of its atoms is too low, by up to about half where that atom is much the lighter. Reactants and products are each at their lowest found, and apart, from runs that aren't among those timed here. Atoms count as bonded within 1.22 times the sum of their covalent radii plus 0.1 Å, and hollows of different stacking aren't told apart.", "search": "The learned potential PET-MAD began 18 scans and 40 guesses with the bonds half made, and refined the lowest, which it also tried at 24 other places. Another learned potential climbed from 32 copies of the lowest tops. DFT tried 3 of the lowest paths, and a lower one may exist. Moves between sites and conformers are taken to be faster than the step. One calculator jumped between all these structures, which is the likely cause of any warning on its trajectory's energy.", "known_errors": ["Against 15 barriers of small molecules on Ru, Rh, Ir and NiAl, derived from measurements (three are those of functionals that match molecular beams, one of them RPBE), the mean absolute error was 0.41 eV (46% of the mean size) in rev-vdW-DF2, 0.50 (55%) in r²SCAN+rVV10, 0.35 (39%) in optB88-vdW and 0.16 (18%) in RPBE. On average rev-vdW-DF2 put the 7 from the gas 0.56 eV (77%) too low, the 5 splittings on the surface 0.29 eV (31%) too low and the 3 recombinations 0.28 eV (22%) too high. In rev-vdW-DF2, 29 differences between them of over 0.2 eV (0.87 on average) were 58% off, and 86% had the right sign. So rev-vdW-DF2 missed our pass mark (0.2 eV and 25%, with differences under 50% off and 85% right in sign). RPBE met it. Trends between faces are barely tested. No measured case had a halogen, a precursor or a large ligand, or was on Mo or a silicide.", "A random 162 steps were searched again on PET-MAD alone, about three times as hard and from another seed. In rev-vdW-DF2 its top was over 0.1 eV lower (about 14% of a typical barrier) in 24, and that much higher in 11. Only 10 of the lower ones were converged saddles that lead to the products, and those were at most 0.5 eV lower.", "As a test of the program alone, VASP made r²SCAN+rVV10 single points on the same structures for 1099 steps of smaller fragments without spin. Its barriers differed from our DFT code's by a mean 0.004 eV (0.6% of their mean size), and by at most 0.03."], "outcome": "The top is a saddle that was converged on DFT's forces, with a negative curvature along its mode. DFT relaxations from its two sides gave the structures before and after it. Those could stop at 0.05 eV/Å, so either may be a shelf and no true minimum.", "top_above_the_reactants_eV": {"r²SCAN+rVV10": 0.3, "optB88-vdW": 0.45, "RPBE": 1.06}, "reaction_energy_eV": {"rev-vdW-DF2": 0.11, "r²SCAN+rVV10": 0.26, "optB88-vdW": 0.12, "RPBE": -0.07, "range": "0.33 eV, 236% of their mean size (0.15 eV without RPBE)", "signs": "differ, but only by RPBE's"}, "rates": {"about": "By transition-state theory, at kT/h over the highest in free energy of the top and the two sides, with no tunnelling, diffusion or count of equivalent paths. Where two fragments meet, a constant is per site, and is to be multiplied by both coverages. The adsorbate's atoms vibrate harmonically on a rigid slab, with imaginary modes and those under 50 cm⁻¹ raised to that, which understates the entropy of what is loosely bound.", "°C": [200, 300, 400], "forward": {"rev-vdW-DF2_zero_point_change_to_the_top_eV": -0.11, "rev-vdW-DF2_prefactor_over_the_top_at_300_°C_per_s": "2.7e+10", "log10_rate_constant_per_s": {"rev-vdW-DF2": [7.5, 7.9, 8.2], "r²SCAN+rVV10": [8.4, 8.8, 9.0], "optB88-vdW": [6.9, 7.5, 7.9], "RPBE": [0.4, 2.1, 3.3], "range": [8.0, 6.7, 5.7], "range_without_RPBE": [1.5, 1.3, 1.1]}}, "backward": {"rev-vdW-DF2_zero_point_change_to_the_top_eV": -0.15, "rev-vdW-DF2_prefactor_over_the_top_at_300_°C_per_s": "8.5e+11", "log10_rate_constant_per_s": {"rev-vdW-DF2": [10.5, 10.8, 11.0], "r²SCAN+rVV10": [13.0, 12.9, 12.8], "optB88-vdW": [10.0, 10.4, 10.7], "RPBE": [1.6, 3.4, 4.7], "range": [11.4, 9.5, 8.1], "range_without_RPBE": [3.0, 2.5, 2.1]}}}, "in_rev-vdW-DF2": {"apart": {"hfac*": "O to 2 Cu (×2)", "H2O*": "no bond to the slab", "OH*": "O to 3 Cu", "Hhfac*": "no bond to the slab"}, "along_the_path": {"before": {"eV_against_the_top_on_the_structures_mesh": -0.69, "parting_O15–H17_Å": 1.0, "forming_O1–H17_Å": 1.68, "bonded": "O to 1 Cu (×3)"}, "top": {"eV_against_the_top_on_the_structures_mesh": 0.0, "parting_O15–H17_Å": 1.32, "forming_O1–H17_Å": 1.15, "bonded": "C to 1 Cu (×2); O to 2 Cu (×2)"}, "after": {"eV_against_the_top_on_the_structures_mesh": -0.08, "parting_O15–H17_Å": 1.96, "forming_O1–H17_Å": 1.0, "bonded": "C to 1 Cu; O to 2 Cu (×2)"}}, "at_the_top": {"bonds_to_the_slab_Å": {"C3–Cu(s)": [2.37], "C5–Cu(s)": [2.1], "O6–Cu(s)": [2.1, 2.12], "O15–Cu(s)": [2.08, 2.17]}, "own_bonds_Å": {"O1–C2": 1.3, "C2–C3": 1.4, "C3–C5": 1.47, "C5–O6": 1.34, "C5–C7": 1.53, "C7–F8": 1.35, "C7–F9": 1.36, "C7–F10": 1.36, "C2–C11": 1.54, "C11–F12": 1.35, "C11–F13": 1.35, "C11–F14": 1.35, "O1–H17": 1.15}, "bader_charge_e": -1.17, "bader_charges_e": {"O1": -1.15, "C2": 0.73, "C3": -0.1, "C5": 0.55, "O6": -1.05, "C7": 1.73, "F8": -0.64, "F9": -0.65, "F10": -0.61, "C11": 1.75, "F12": -0.61, "F13": -0.64, "F14": -0.64, "O15": -1.13}, "work_function_eV": {"clean": 5.04, "with_it": 5.18}, "d_band_centre_of_the_bonded_atoms_when_clean_eV": -2.45, "largest_move_of_a_slab_atom_Å": 0.13, "wavenumbers_cm-1": "716i 30 40 41 49 61 64 82 94 109 125 188 213 222 254 288 290 308 327 360 387 432 473 490 497 539 552 585 628 653 688 708 748 775 822 884 993 1046 1072 1081 1096 1112 1153 1211 1236 1258 1404 1489 1576 3094 3637", "structure_Å": "O1 0.00 0.00 2.74; C2 1.13 0.63 2.73; C3 2.41 0.25 2.32; H4 3.22 0.91 2.62; C5 2.78 -1.13 1.97; O6 1.81 -1.95 1.57; C7 3.78 -1.74 2.96; F8 4.89 -0.98 3.11; F9 4.17 -2.99 2.62; F10 3.20 -1.84 4.19; C11 0.99 1.99 3.44; F12 0.87 1.79 4.77; F13 -0.10 2.67 3.03; F14 2.07 2.80 3.25; O15 -0.91 -2.02 1.73; H16 -1.60 -2.35 2.34; H17 -0.25 -1.02 2.29; Cu(s) 2.16 1.13 0.12; Cu(s) 3.53 -1.06 0.02; Cu(s) 0.86 -1.10 -0.11; Cu(s) 2.15 -3.36 0.05; Cu(s) -1.74 -1.10 0.06; Cu(s) -0.47 -3.36 0.08"}}, "notes": ["Whatever has over nine atoms other than H is in a wider cell than the rest. Each energy is taken against its own cell's clean slab."], "notes_on_the_results": {"doubts": ["The minimum just before the top, with the reactants side by side, lies 0.29 eV below them apart, so the barrier from there is that much higher."]}, "run_times": ["a search for a fragment's poses with the learned potential PET-MAD (114 atoms): 952 s on 16 vCPUs (AMD EPYC).", "a search for a step's saddles with the learned potential PET-MAD (117 atoms): 3,007 s on 16 vCPUs (Intel Xeon).", "rev-vdW-DF2 search for a saddle and its ends in our DFT code, with the learned potential PET-MAD choosing the steps, 2 runs (117 atoms): 1,161 to 1,967 s each on 16 vCPUs (AMD EPYC, Intel Xeon).", "rev-vdW-DF2 relaxation of a slab in our DFT code (100 atoms): 52 s on 16 vCPUs (AMD EPYC).", "rev-vdW-DF2 single point on a slab in our DFT code, with a search for lower electronic states, 3 runs (100 to 117 atoms): 39 to 812 s each on 16 vCPUs (AMD EPYC, Intel Xeon).", "r²SCAN+rVV10 single point on a slab in our DFT code, with a search for lower electronic states, 2 runs (100 to 117 atoms): 264 to 393 s each on 16 vCPUs (AMD EPYC).", "optB88-vdW single point on a slab in our DFT code, with a search for lower electronic states, 2 runs (100 to 117 atoms): 194 to 210 s each on 16 vCPUs (Intel Xeon).", "RPBE single point on a slab in our DFT code, with a search for lower electronic states, 2 runs (100 to 117 atoms): 91 to 118 s each on 16 vCPUs (AMD EPYC, Intel Xeon).", "searches for saddles and their ends with a learned potential, and not DFT (117 atoms): 27 s on one shared H100.", "rev-vdW-DF2 force constants of an adsorbate by finite differences in our DFT code, 3 runs (117 atoms): 1,327 to 2,340 s each on 16 vCPUs (Intel Xeon)."]}